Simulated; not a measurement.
{"film": "NiSi", "face": "NiSi(010)", "precursor": "Ni(iPr-amd)2", "co_reactants": ["SiH3Cl"], "abbreviations": {"HiPr-amd": "N,N'-diisopropylacetamidine, C8H18N2", "iPr-amd": "N,N'-diisopropylacetamidinate, C8H17N2"}, "about": "A calculated cycle of thermal atomic layer deposition (ALD), in growth on one face of the film itself, so it says nothing of nucleation on another material. Its values are calculated, and use a measurement only where they say so. The precursor and the process may never have been tried, and volatility wasn't calculated. * marks an adsorbed species, (g) a gas and (s) a solid. Formulas show which atoms are joined, and no multiple bonds.", "caveat": "In rev-vdW-DF2's tests of this slab with Cl, CO and an adatom, a finer k-mesh than the energies' moved an energy of adsorption by up to 0.01 eV (0.9%), a wider cell (where the site was the same) by 0.05 eV (3.9%), and more held layers by 0.03 eV (2.3%), where the percentages are of those energies' mean size. Large adsorbates in the wide cell also shift the top atoms sideways, by up to 0.5 Å, which those tests don't cover. ", "series": ["Thermal ALD on NiSi(010) with SiH3Cl, in which the metal's precursor changes", "Thermal ALD on NiSi(010) from Ni(iPr-amd)2, in which the co-reactant changes", "Thermal ALD from Ni(iPr-amd)2 and SiH3Cl, in which the film or its face changes"], "conditions": "Ni(iPr-amd)2 at 10 Pa for 2 s, then SiH3Cl at 100 Pa for 10 s, each followed by 5 s in vacuum.", "method": {"slab": "The slab was cut from the crystal at rev-vdW-DF2's lattice (a = 5.156, b = 3.364, c = 5.600 Å), and is 6.7 Å thick, with its lowest 40% of atoms held and Ni and Si outermost. In rev-vdW-DF2 its surface energy is 16% above that of the lowest face that was tried, (111), at chemical potentials midway between those of the film's equilibria with its two neighbouring solids.", "dft": "Plane-wave PAW DFT in our DFT code. Each adsorbed fragment and each step was calculated alone on a slab about 11 to 14 Å wide. Learned potentials proposed poses and paths, and rev-vdW-DF2 gave the structures and the adsorbates' harmonic vibrations. r²SCAN+rVV10, optB88-vdW and RPBE are single points on those. optB88-vdW is close kin to rev-vdW-DF2, so their agreement shows little. RPBE has no dispersion, and can leave a molecule unbound on those structures, which acts as a false barrier to its landing, so its kinetics means little for bulky precursors.", "network": "The steps were listed by rule: the loss of each ligand, the scissions of small fragments, chosen transfers of H and of ligands, and the ways to volatile products. A step outside that list may be faster. A metal complex or silane that any of our cycles doses is taken only in the pose in which it lands, even where a step makes it on the face. Some have a form that is lower by 0.2 to about 2 eV, so such a step can be far too slow. A larger ligand breaks down only by the one or two routes that a rough search with the learned potential PET-MAD found easiest, and takes H in one order. That choice matters: for one Ru precursor, adding other cycles' carbon fragments cut the growth 7 to 600 times, and the precursor's own deposition thousands of times.", "rates": "Harmonic transition-state theory, on the adsorbates' own modes less a saddle's lowest, with those under 50 cm⁻¹ raised to that, and ideal gases with their full entropy. There's no tunnelling, and equivalent paths count once. Diffusion and a molecule's landing in its adsorbed state are assumed to have no barrier. An atom joins or leaves a solid, with no barrier, as a bare adatom. On a flat face a lone one usually lies well above the solid, so the last ligand may leave more easily at a real step or island. A metal atom can also do so with one of the face's O, as at a kink, and in a further run with one halogen. Either can give etching, which may or may not be real. Where DFT's layers of a compound film's own elements, or of Al or Zn, gather into islands, atoms also pass straight between those and the solids, which can speed etching as well as growth, though a step's values are a lone adatom's. Other atoms first have to leave theirs.", "simulation": "Our own mean-field rate equations, with 15 sites a nm² and nothing fitted to measurements, ran from the clean face for up to 100 cycles. Residues can go on building up for thousands, so even a growth that isn't marked as still changing may later fall, or stop. By-products never return, one with a metal, Si or B but no C or H leaves no faster than its vapour pressure in that functional allows (where it isn't also a reactant, and the calculated solids and 100 Pa of O2 can make it up; RPBE's is often many powers of ten above the others', and can give false etching), and the face keeps its structure. In a cycle, residues stay on top and block the face, and a solid that their chemical potentials favour is only noted. The precursor was also run by itself, on the steps that all its cycles on this face share, and once more with its metal's carbides, nitrides, oxides and phosphides free to grow and one atomic layer of the film within reach. Any carbon of its own can also become graphite, with no barrier, in a third such run, and in no other. In those three its own O, and its N except on a nitride, are crowded as its other fragments are. No other solid has a surface of its own, so the model can miss the growth of an oxide that ends a real window. The cycles ended sooner only where they repeated exactly, or were very slow to integrate. Any others are marked as still changing if their deposit varied by over 5% plus 0.005 atoms a nm² in the last 30, unless they swing. A swing's mean can depend on the time steps. The metal and each calculated compound of the film's two elements can grow, with no barrier to nucleation or to mixing, though a bare metal atom reaches a compound only through its pure solid, and one atomic layer of the earlier film can react in each cycle, or in the whole of a reactant's run by itself. Many windows rest on that depth. Si or B that nothing takes up stays adsorbed, so its dose limits itself by assumption. Bare foreign adatoms that are under 1e-20 a site name no solid, unless the face also holds islands of them, or bare carbon chains.", "crowding": "A fragment's binding weakens as in DFT's layers of it, or of one with the same two or more atoms other than H, and steeply beyond the densest, which a small cell can make too sharp for a large ligand. Any other, and NH3, is raised by the layer's spreading pressure times its van der Waals footprint, and if it's volatile by at most its binding. Any attraction in DFT's layers is left out, unless single atoms gather into islands. A gas with a calculated vapour pressure counts as volatile above 1e-4 Pa, a sharp switch that can itself start or stop the growth. Only this cycle's own layers lend their curves, so another cycle on this face may crowd the same fragment differently. A molecule that may lie on top of the layer takes almost no room, so one that evaporates slowly can pile up past a layer. A metal complex's saddle is raised as its reactants are, and any other by the mean of its two sides. There are no hydrogen bonds between unlike species, so NH3 and H2O are hindered too much. In 5678 of our rev-vdW-DF2 calculations of a fragment or a saddle in a layer of another, made after this rule was chosen, the mean rise was 0.52 eV, and 0.80 eV by this rule, whose mean error was 0.50 eV (77% of the rises' mean size). 40% of those layers were of O, CO, Cl or F, and 75% on pure metals. A full layer can jam, since a step's products need their whole size in it, which can give a false lack of growth. Growth can be very sensitive to those sizes: making one residue 7% smaller cut one cycle's a hundredfold, and giving fragments that differ only in H their own sizes, in place of one, moved some onsets by over 200 K, in several functionals alike. The model also assumes that H crowds only H, that bare metal atoms crowd only each other, that a co-reactant's own O, N, halogen, Si, B, Al or Zn species crowd only each other (but for O beside a halide or oxide precursor), and that all the rest crowd each other. In DFT's layers those groups do crowd each other. The assumption stands in for a real layer's defects and for reactions on top of it, so the groups' amounts can add up to more than a real face holds. One further run has a single group. Where a layer was calculated in two cells, and its lone fragment binds more strongly in the wider one than in the narrower, that gain is left out, as is any smaller repulsion."}, "checks_against_measurements": ["This model missed our pass mark against published processes (70% of each outcome right, and temperatures within 50 K, better than guessing their median and 75% in order). So did an earlier version, whose cases guided its changes. It ran at its own doses, on flat faces, and is fitted to no case, but wasn't built blind to any. Growth counted, self-limited or not, at any temperature that the paper tried, unless one foreign solid stayed favoured. The figures are rev-vdW-DF2's. Its new cases are too few for a pass. Of 6 processes that grew the metal, it grew it in 3, but all of those are just old cases with one more dose. In 6 that grew an oxide or a nitride, it grew no metal, but nothing else either. For 7 precursors, its temperatures of decomposition were a mean 219 K from the published ones (42% of the absolute temperature; +162 K with its sign), or 120 K (23%; +40 K) if their carbon can become graphite, against 85 K for guessing their median. Many of the published ones are only upper bounds, and one is disputed. On the old cases, which are no test of the changes, it grew the metal in 19 of the 24 that did (RPBE in 4, and rev-vdW-DF2 in 2 if every adsorbate crowds every other), and wrongly in 3 of the 11 that didn't. It was off by 78 K (16%; +58 K) in 18 lowest reported temperatures of growth, against 47 K for guessing, and by 267 K (50%; +255 K) in 8 of decomposition, or 126 K (24%; +37 K) with graphite, against 86 K. Temperatures outside 50 to 650 °C count as those ends, and without graphite 9 of the 15 precursors didn't decompose below 650 °C. Most of the processes that grew the metal burn the ligands of Ru, Rh or Ir, and none confirms the model's growth from a chloride, or of a silicide or an aluminide.", "The model also missed our pass mark on published processes for Co, Cu, Ni, Pt, W and four nitrides, with no silicide or aluminide among them. They were listed beforehand, but the model was then changed after runs on closely related cycles, and a few weren't calculated. In rev-vdW-DF2 it grew the metal in 13 of 15 that did (7 if every adsorbate crowds every other, and 4 in RPBE), though two of those were only a Cu precursor's own decomposition. The count stayed at 13 until more of nitrogen's steps were added, which made it 14, but that came after these results had been seen, so the gain is no test. It grew the metal in just 2 of 12 more that had been set aside as poorer tests. It grew a conducting nitride in 2 of 10 that did, and only from 450 °C. Of 28 that gave an oxide, another nitride or nothing, it wrongly grew the conductor in 11 (4 with that crowding), and nothing in 14. With O₂ or O₃ as the only co-reactant, all 12 processes of Co, Cu, Ni and W really gave oxides, but it gave the metal in 7. It was off by a mean 122 K (23% of the absolute temperature; +89 K with its sign) in 11 lowest reported temperatures of growth, most of all on the nitrides, against 79 K for guessing their median. In 11 temperatures of decomposition, many only bounds and none on Cu or Ni, it was off by 264 K (51%; +264 K), or 135 K (26%; +84 K) with graphite, against 66 K. Those figures count as 650 °C the 2 that didn't grow below that, and the 7 that didn't decompose (1 with graphite).", "Against the tabulated enthalpies of 26 whole reactions of 12 precursors (halides, carbonyls and RuO₄), for each molecule of precursor, the mean absolute error was 1.57 eV (47% of the mean size) in rev-vdW-DF2, 1.59 (47%) in r²SCAN+rVV10, 1.94 (57%) in optB88-vdW and 1.76 (52%) in RPBE. Every one was too far uphill in every method, so the methods' spread doesn't show this error. VASP repeated three of them in all but RPBE, and was a further 0.05 to 0.36 eV uphill (2% to 13% of the error). In rev-vdW-DF2, 93 differences between them of over 0.3 eV (5.1 on average) were 15% off, and 95% had the right sign. So rev-vdW-DF2 missed our pass mark (0.5 eV and 15%). For 3 that burn two precursors' ligands, the mean absolute error was 5.53 eV (8.9% of the mean size) in rev-vdW-DF2, 4.46 (7.1%) in r²SCAN+rVV10, 5.67 (9.1%) in optB88-vdW and 4.88 (7.8%) in RPBE. So rev-vdW-DF2 missed our pass mark (the same).", "Against 15 barriers of small molecules on Ru, Rh, Ir and NiAl, derived from measurements (three are those of functionals that match molecular beams, one of them RPBE), the mean absolute error was 0.41 eV (46% of the mean size) in rev-vdW-DF2, 0.50 (55%) in r²SCAN+rVV10, 0.35 (39%) in optB88-vdW and 0.16 (18%) in RPBE. On average rev-vdW-DF2 put the 7 from the gas 0.56 eV (77%) too low, the 5 splittings on the surface 0.29 eV (31%) too low and the 3 recombinations 0.28 eV (22%) too high. In rev-vdW-DF2, 29 differences between them of over 0.2 eV (0.87 on average) were 58% off, and 86% had the right sign. So rev-vdW-DF2 missed our pass mark (0.2 eV and 25%, with differences under 50% off and 85% right in sign). RPBE met it. Trends between faces are barely tested. No measured case had a halogen, a precursor or a large ligand, or was on Mo or a silicide.", "Against 9 binding energies of H, O and small molecules on Ru, Rh and Ir, derived from measurements, the mean absolute error was 0.33 eV (29% of the mean size) in rev-vdW-DF2, 0.49 (43%) in r²SCAN+rVV10, 0.33 (29%) in optB88-vdW and 0.29 (25%) in RPBE. In rev-vdW-DF2, all of them were too strong. RPBE's error is mostly that of NH₃ and two alkanes, which it binds too weakly or not at all. In rev-vdW-DF2, 7 differences between them of over 0.2 eV (0.61 on average) were 25% off, and 100% had the right sign. So rev-vdW-DF2 missed our pass mark (0.2 eV and 25%, with differences under 50% off and 85% right in sign). Trends between faces are barely tested. No measured case had a halogen, a precursor or a large ligand, or was on Mo or a compound."], "this_network": {"fragments": 107, "steps": {"with a saddle": 147, "with no saddle on their lowest proposed path": 2, "with an estimated top": 3, "dropped, since a fragment of theirs falls apart by itself": 1}, "layers": 18}, "how_steps_are_given": "Each functional's list is the reaction energy and the barrier (electronic, in eV), and log10 of the rate constant per second at 200, 300 and 400 °C. All are for the bare face, and count from reactants that lie apart, so crowding changes them. A rate is the constant times each reactant's coverage, and a landing's is for one site at its dose's pressure. The bonds and the prefactor are rev-vdW-DF2's, and the prefactor goes with the electronic barrier at 300 °C. The lists of fastest steps rank only scissions, chosen transfers and desorption, and not additions or most other reverse steps, which may be faster.", "cycle": {"simulation": "rev-vdW-DF2's at 400 °C", "outcome": "no growth of NiSi, with solid Si3N4 favoured", "route": "A closed route for one unit of film, which doesn't run at any useful rate. It's pieced together from the commonest steps in any of that simulation's cycles, with a preference for taking up a co-reactant and for ordinary by-products.", "net": {"reaction": "Ni(iPr-amd)2(g) + SiH3Cl(g) → NiSi(s) + 2 CH3CH(CH3)NCHCH3(g) + 2 CH3CN(g) + C2H4(g) + 2 H2(g) + HCl(g)", "electronic energy, and free energy at 200, 300 and 400 °C with each gas at 1 bar, in eV": {"rev-vdW-DF2": [2.76, -2.38, -3.31, -4.24], "r²SCAN+rVV10": [3.34, -1.81, -2.74, -3.67], "optB88-vdW": [2.94, -2.2, -3.13, -4.06], "RPBE": [1.08, -4.06, -4.99, -5.92]}, "agreement": "The functionals agree on the sign at 300 °C, where they differ by up to 2.25 eV, or 64% of its mean size.", "by_other_methods": {"about": "Enthalpy at 298 K, partly from measurement. The gases and the solid's free atoms are in each method, in Gaussians, with rev-vdW-DF2's vibrations. The atoms condense by their elements' measured enthalpies of sublimation (CRC Handbook, 2000), and a compound forms from its elements in rev-vdW-DF2. It has no spin–orbit coupling, whose lowering of a heavy atom would put deposition further downhill. No rate or simulation uses it. Against the tabulated enthalpies of 12 reductions of gaseous halides and oxides by H₂, the mean absolute error was 0.46 eV (20% of the mean size) in ωB97M-V, 0.55 (23%) in ωB97M(2) and 0.35 (15%) in CCSD(T). So ωB97M-V missed our pass mark (0.5 eV and 15%). On the 26 reactions by which the slabs' methods were checked, the mean absolute error was 0.72 eV (21% of the mean size) in ωB97M-V, 0.85 (25%) in ωB97M(2) and 0.32 (9.4%) in CCSD(T). On the 3 that burn ligands, the mean absolute error was 1.68 eV (2.7% of the mean size) in ωB97M-V, 1.68 (2.7%) in ωB97M(2) and 0.32 (2.1%) in CCSD(T) (on the 1 that gave a value). No scored case had Rh or Ir. The double hybrid ωB97M(2) can break down on Ni and Co complexes: it gives 4.0 eV for Ni(CO)4 → Ni + 4 CO, over twice CCSD(T)'s 1.9. No scored case had Co.", "enthalpy_at_25_°C_eV": {"ωB97M-V": 2.05, "ωB97M(2)": 2.2}}}, "doses": [{"dose": "Ni(iPr-amd)2", "sum": "Ni(iPr-amd)2(g) + Si* → NiSi(s) + 2 CH3CH(CH3)NCHCH3(g) + 2 CH3CN(g) + C2H4(g) + H2(g)", "steps": [{"step": "Ni(iPr-amd)2(g) → Ni(iPr-amd)2*", "rev-vdW-DF2": [-4.24, 0.0, 3.6, 3.6, 3.6], "r²SCAN+rVV10": [-4.64, 0.0, 3.6, 3.6, 3.6], "optB88-vdW": [-4.41, 0.0, 3.6, 3.6, 3.6], "RPBE": [0.0, 0.4, -0.7, -1.4]}, {"step": "Ni(iPr-amd)2* → Ni(iPr-amd)* + iPr-amd*", "rev-vdW-DF2": [-2.22, 0.11, 10.6, 10.8, 11.0], "r²SCAN+rVV10": [-2.45, 0.02, 11.6, 11.7, 11.7], "optB88-vdW": [-1.96, 0.29, 8.6, 9.2, 9.6], "RPBE": [0.0, 13.0, 12.9, 12.8], "bonds_at_the_saddle": "Ni–N 2.11 Å", "log10_prefactor": 11.8}, {"step": "Ni(iPr-amd)* → Ni* + iPr-amd*", "rev-vdW-DF2": [-0.06, 2.6, 4.4, 5.6], "r²SCAN+rVV10": [-0.13, 1.1, 1.3, 3.3, 4.7], "optB88-vdW": [-0.14, 0.87, 3.7, 5.3, 6.4], "RPBE": [-0.5, 1.9, 3.5], "bonds_at_the_saddle": "Ni–N 3.81 Å", "log10_prefactor": 13.0}, {"step": "iPr-amd* → CH3CH(CH3)NCCH3* + CH3CH(CH3)N*", "times": "2", "rev-vdW-DF2": [-0.78, 0.8, 4.7, 6.1, 7.1], "r²SCAN+rVV10": [-0.92, 0.81, 4.6, 6.0, 7.0], "optB88-vdW": [-0.82, 5.2, 6.5, 7.4], "RPBE": [-0.73, 0.94, 3.2, 4.8, 6.0], "bonds_at_the_saddle": "C–N 2.13 Å", "log10_prefactor": 13.1}, {"step": "CH3CH(CH3)N* → CH3C(CH3)N* + H*", "times": "2", "rev-vdW-DF2": [0.19, 1.03, 3.7, 5.3, 6.4], "r²SCAN+rVV10": [0.14, 1.08, 3.0, 4.8, 6.0], "optB88-vdW": [0.19, 1.03, 3.6, 5.2, 6.4], "RPBE": [0.1, 1.08, 3.0, 4.8, 6.0], "bonds_at_the_saddle": "C–H 1.61 Å", "log10_prefactor": 14.3}, {"step": "CH3C(CH3)N* → CH3C(CH2)N* + H*", "times": "2", "rev-vdW-DF2": [-0.14, 0.78, 5.1, 6.3, 7.1], "r²SCAN+rVV10": [-0.32, 0.79, 5.1, 6.2, 7.1], "optB88-vdW": [-0.12, 0.79, 5.0, 6.2, 7.0], "RPBE": [0.2, 0.99, 3.0, 4.5, 5.6], "bonds_at_the_saddle": "C–H 1.58 Å", "log10_prefactor": 13.2}, {"step": "CH3C(CH2)N* → CH3C(CH)N* + H*", "times": "2", "rev-vdW-DF2": [0.14, 1.15, 2.3, 4.3, 5.6], "r²SCAN+rVV10": [0.01, 1.0, 3.2, 4.7], "optB88-vdW": [0.17, 1.23, 1.5, 3.6, 5.0], "RPBE": [0.19, 1.23, 1.5, 3.6, 5.0], "bonds_at_the_saddle": "C–H 1.80 Å", "log10_prefactor": 14.4}, {"step": "CH3CH(CH3)NCCH3* + H* → CH3CH(CH3)NCHCH3*", "times": "2", "rev-vdW-DF2": [0.01, 5.2, 6.5, 7.5], "r²SCAN+rVV10": [0.09, 0.85, 4.2, 5.7, 6.7], "optB88-vdW": [0.04, 0.79, 4.8, 6.2, 7.2], "RPBE": [0.01, 0.8, 4.7, 6.1, 7.1], "bonds_at_the_saddle": "C–H 1.82 Å", "log10_prefactor": 13.1}, {"step": "CH3CH(CH3)NCHCH3* → CH3CH(CH3)NCHCH3(g)", "times": "2", "rev-vdW-DF2": [2.2, 2.2, -3.6, 0.3, 3.1], "r²SCAN+rVV10": [2.57, 2.57, -7.6, -3.0, 0.3], "optB88-vdW": [2.23, 2.23, -3.9, 0.0, 2.8], "RPBE": [0.8, 0.8, 11.3, 12.6, 13.1], "log10_prefactor": 19.7}, {"step": "CH3C(CH)N* → CH3CN* + CH*", "times": "2", "rev-vdW-DF2": [0.09, 1.28, 0.0, 2.3, 3.9], "r²SCAN+rVV10": [-0.02, 1.32, -0.5, 1.9, 3.6], "optB88-vdW": [0.05, 1.3, -0.2, 2.1, 3.8], "RPBE": [-0.05, 1.28, 0.0, 2.3, 3.9], "bonds_at_the_saddle": "C–C 2.10 Å", "log10_prefactor": 13.6}, {"step": "CH3CN* → CH3CN(g)", "times": "2", "rev-vdW-DF2": [1.73, 1.73, -0.9, 2.1, 4.3], "r²SCAN+rVV10": [2.02, 2.02, -3.9, -0.3, 2.2], "optB88-vdW": [1.73, 1.73, -0.9, 2.2, 4.3], "RPBE": [0.99, 0.99, 6.9, 8.6, 9.8], "log10_prefactor": 17.4}, {"step": "2 CH* → C2H2*", "rev-vdW-DF2": [-0.01, 1.12, 0.7, 2.8, 4.3], "r²SCAN+rVV10": [0.09, 1.3, -1.2, 1.2, 2.9], "optB88-vdW": [0.01, 1.17, 0.2, 2.3, 3.9], "RPBE": [-0.07, 1.12, 0.7, 2.8, 4.3], "bonds_at_the_saddle": "C–C 2.19 Å", "log10_prefactor": 12.6}, {"step": "C2H2* + H* → CH2CH*", "rev-vdW-DF2": [0.05, 0.82, 4.9, 6.3, 7.3], "r²SCAN+rVV10": [0.13, 0.94, 3.6, 5.2, 6.4], "optB88-vdW": [0.07, 0.84, 4.6, 6.1, 7.1], "RPBE": [0.04, 0.83, 4.7, 6.2, 7.2], "bonds_at_the_saddle": "C–H 1.55 Å", "log10_prefactor": 13.5}, {"step": "CH2CH* + H* → C2H4*", "rev-vdW-DF2": [-0.5, 0.58, 6.6, 7.7, 8.4], "r²SCAN+rVV10": [-0.42, 0.7, 5.3, 6.6, 7.5], "optB88-vdW": [-0.53, 0.61, 6.2, 7.4, 8.2], "RPBE": [-0.61, 0.57, 6.7, 7.8, 8.5], "bonds_at_the_saddle": "C–H 1.78 Å", "log10_prefactor": 12.8}, {"step": "C2H4* → C2H4(g)", "rev-vdW-DF2": [1.96, 1.96, -2.9, 0.6, 3.0], "r²SCAN+rVV10": [2.32, 2.32, -6.8, -2.6, 0.3], "optB88-vdW": [1.93, 1.93, -2.6, 0.9, 3.3], "RPBE": [4.5, 6.7, 8.2], "log10_prefactor": 17.8}, {"step": "2 H* → H2*", "rev-vdW-DF2": [0.8, 1.15, 1.7, 3.8, 5.2], "r²SCAN+rVV10": [1.01, 1.35, -0.4, 2.0, 3.7], "optB88-vdW": [0.84, 1.24, 0.8, 3.0, 4.6], "RPBE": [0.77, 1.17, 1.5, 3.6, 5.1], "bonds_at_the_saddle": "H–H 1.38 Å", "log10_prefactor": 13.9}, {"step": "H2* → H2(g)", "rev-vdW-DF2": [0.1, 0.1, 13.0, 13.1, 13.1], "r²SCAN+rVV10": [0.2, 0.2, 13.0, 13.1, 13.1], "optB88-vdW": [0.05, 0.05, 13.0, 13.1, 13.1], "RPBE": [-0.11, 0.0, 13.0, 13.1, 13.1], "log10_prefactor": 13.9}, {"step": "Ni* → Ni(s)", "reaction_energy_eV": {"rev-vdW-DF2": 0.43, "r²SCAN+rVV10": 0.46, "optB88-vdW": 0.39, "RPBE": 0.47}}, {"step": "3/2 Ni(s) + Si* → 1/2 Ni3Si2(s)", "times": "2/3", "reaction_energy_eV": {"rev-vdW-DF2": -0.99, "r²SCAN+rVV10": -0.96, "optB88-vdW": -0.93, "RPBE": -0.96}}, {"step": "Ni3Si2(s) + Si* → 3 NiSi(s)", "times": "1/3", "reaction_energy_eV": {"rev-vdW-DF2": -0.16, "r²SCAN+rVV10": -0.03, "RPBE": -0.08}}]}, {"dose": "SiH3Cl", "sum": "SiH3Cl(g) → H2(g) + HCl(g) + Si*", "steps": [{"step": "SiH3Cl(g) → SiH3Cl*", "rev-vdW-DF2": [-0.96, 0.0, 5.0, 5.0, 4.9], "r²SCAN+rVV10": [-1.14, 0.0, 5.0, 5.0, 4.9], "optB88-vdW": [-0.85, 0.0, 5.0, 5.0, 4.9], "RPBE": [-0.22, 0.0, 3.4, 3.1, 3.0]}, {"step": "SiH3Cl* → SiH2Cl* + H*", "rev-vdW-DF2": [-0.53, 0.11, 12.3, 12.5, 12.6], "r²SCAN+rVV10": [-0.64, 0.16, 11.8, 12.1, 12.2], "optB88-vdW": [-0.57, 0.12, 12.2, 12.4, 12.6], "RPBE": [-0.55, 0.16, 11.8, 12.1, 12.2], "bonds_at_the_saddle": "Si–H 2.23 Å", "log10_prefactor": 13.5}, {"step": "SiH2Cl* → SiHCl* + H*", "rev-vdW-DF2": [-0.67, 0.26, 10.9, 11.3, 11.6], "r²SCAN+rVV10": [-0.91, 0.26, 10.9, 11.3, 11.6], "optB88-vdW": [0.29, 10.6, 11.1, 11.4], "RPBE": [-0.68, 0.31, 10.4, 10.9, 11.3], "bonds_at_the_saddle": "Si–H 2.59 Å", "log10_prefactor": 13.6}, {"step": "SiHCl* → SiCl* + H*", "rev-vdW-DF2": [-0.3, 0.27, 10.1, 10.6, 10.9], "r²SCAN+rVV10": [-0.26, 0.41, 8.6, 9.3, 9.9], "optB88-vdW": [-0.29, 0.28, 10.0, 10.5, 10.9], "RPBE": [-0.29, 0.3, 9.8, 10.3, 10.7], "bonds_at_the_saddle": "Si–H 2.17 Å", "log10_prefactor": 13.0}, {"step": "SiCl* + H* → HCl* + Si*", "note": "Its top isn't a converged saddle, but is held where a learned potential's was.", "rev-vdW-DF2": [1.57, 1.57, -2.2, 0.8, 2.8], "r²SCAN+rVV10": [1.74, 1.74, -4.0, -0.7, 1.6], "optB88-vdW": [1.63, 1.63, -2.9, 0.1, 2.1], "RPBE": [1.62, 1.62, -3.4, -0.5, 1.6], "log10_prefactor": 14.6}, {"step": "HCl* → HCl(g)", "rev-vdW-DF2": [11.7, 12.0, 12.2], "r²SCAN+rVV10": [0.28, 0.28, 11.2, 11.6, 11.8], "optB88-vdW": [0.26, 0.26, 11.5, 11.8, 12.1], "RPBE": [-0.13, 0.0, 13.0, 13.1, 13.1], "log10_prefactor": 14.1}, {"step": "2 H* → H2*", "values": "as above"}, {"step": "H2* → H2(g)", "values": "as above"}]}]}, "competing_reactions": {"fastest_steps_of_each_reactant_and_ligand": {"Ni(iPr-amd)2*": [{"step": "Ni(iPr-amd)2* → Ni(iPr-amd)* + iPr-amd*", "values": "as above"}, {"step": "Ni(iPr-amd)2* + H* → Ni(iPr-amd)* + HiPr-amd*", "note": "Its top isn't a converged saddle, but is held where a learned potential's was.", "rev-vdW-DF2": [-1.85, 0.66, 5.2, 6.4, 7.3], "r²SCAN+rVV10": [-1.99, 0.66, 5.3, 6.4, 7.3], "optB88-vdW": [-1.57, 0.96, 2.0, 3.8, 5.0], "RPBE": [0.4, 8.0, 8.7, 9.2], "log10_prefactor": 12.2}, {"step": "Ni(iPr-amd)2* → Ni(CH3CH(CH2)NC(CH3)NCH(CH3)CH3)(iPr-amd)* + H*", "rev-vdW-DF2": [-0.95, 0.97, 3.5, 5.1, 6.3], "r²SCAN+rVV10": [-1.22, 0.93, 4.0, 5.5, 6.6], "optB88-vdW": [-0.81, 1.21, 1.0, 3.0, 4.5], "RPBE": [5.8, 7.0, 7.9], "bonds_at_the_saddle": "C–H 1.64 Å", "log10_prefactor": 13.7}, {"step": "Ni(iPr-amd)2* → Ni(iPr-amd)2(g)", "rev-vdW-DF2": [4.24, 4.24, -22.2, -14.4, -8.9], "r²SCAN+rVV10": [4.64, 4.64, -26.4, -17.9, -11.9], "optB88-vdW": [4.41, 4.41, -24.0, -15.9, -10.2], "RPBE": [13.0, 13.1, 13.1], "log10_prefactor": 22.9}], "SiH3Cl*": [{"step": "SiH3Cl* → SiH2Cl* + H*", "values": "as above"}, {"step": "SiH3Cl* → SiH3* + Cl*", "rev-vdW-DF2": [-0.5, 10.2, 10.6, 10.9], "r²SCAN+rVV10": [-0.6, 0.19, 10.6, 10.9, 11.1], "optB88-vdW": [-0.55, 0.27, 9.7, 10.2, 10.5], "RPBE": [-0.48, 0.36, 8.8, 9.4, 9.9], "bonds_at_the_saddle": "Si–Cl 2.54 Å", "log10_prefactor": 12.6}, {"step": "SiH3Cl* → SiH3Cl(g)", "rev-vdW-DF2": [0.96, 0.96, 6.7, 8.4, 9.6], "r²SCAN+rVV10": [1.14, 1.14, 4.7, 6.8, 8.2], "optB88-vdW": [0.85, 0.85, 7.9, 9.4, 10.4], "RPBE": [0.22, 0.22, 13.0, 13.1, 13.1], "log10_prefactor": 16.8}], "iPr-amd*": [{"step": "iPr-amd* → CH3CH(CH3)NCCH3* + CH3CH(CH3)N*", "values": "as above"}, {"step": "iPr-amd* → CH3CH(CH2)NC(CH3)NCH(CH3)CH3* + H*", "rev-vdW-DF2": [-0.49, 0.99, 3.1, 4.7, 5.9], "r²SCAN+rVV10": [-0.66, 1.0, 3.0, 4.6, 5.8], "optB88-vdW": [-0.45, 1.09, 2.1, 3.8, 5.1], "RPBE": [-0.5, 1.13, 1.7, 3.5, 4.8], "bonds_at_the_saddle": "C–H 1.67 Å", "log10_prefactor": 13.4}]}, "the_precursor_alone": {"about": "One dose and purge of the precursor on the clean face at 400 °C, in rev-vdW-DF2's simulation.", "gases_given_off_less_taken_up_per_nm2": {"H2(g)": 7.6, "Ni(iPr-amd)2(g)": -2.6, "CH3CH(CH3)NCHCH3(g)": 1.8, "CH3CCH(g)": 1.3, "CH3CN(g)": 1.2, "CH3CH(CH3)NCCH2(g)": 0.76, "C2H2(g)": 0.41}, "left_on_each_nm2": {"N*": 3.2, "CH2CCH*": 2.6, "SiN(C(CH3)(NCH(CH3)2))(CH(CH3)2)*": 1.6, "Si*": 0.79, "Ni*": 0.48}, "one_of_its_routes": "5 NiSi(s) + Ni(iPr-amd)2(g) → 3 Ni2Si(s) + 2 SiN(C(CH3)(NCH(CH3)2))(CH(CH3)2)*", "steps": [{"step": "Ni(iPr-amd)2(g) → Ni(iPr-amd)2*", "values": "as above"}, {"step": "Ni(iPr-amd)2* → Ni(iPr-amd)* + iPr-amd*", "values": "as above"}, {"step": "Ni(iPr-amd)* → Ni* + iPr-amd*", "values": "as above"}, {"step": "Ni* → Ni(s)", "values": "as above"}, {"step": "2 NiSi(s) → Ni2Si(s) + Si*", "times": "5/2", "reaction_energy_eV": {"rev-vdW-DF2": 0.1, "r²SCAN+rVV10": 0.01, "optB88-vdW": 0.14, "RPBE": 0.05}}, {"step": "iPr-amd* + Si* → SiN(C(CH3)(NCH(CH3)2))(CH(CH3)2)*", "times": "2", "rev-vdW-DF2": [0.24, 4.3, 5.7, 6.7], "r²SCAN+rVV10": [0.35, 0.8, 3.8, 5.3, 6.3], "optB88-vdW": [0.3, 0.89, 2.8, 4.5, 5.6], "RPBE": [0.3, 9.1, 9.7, 10.1], "bonds_at_the_saddle": "N–Si 2.23 Å", "log10_prefactor": 12.3}, {"step": "1/2 Ni(s) + Si* → 1/2 NiSi2(s)", "times": "2", "reaction_energy_eV": {"rev-vdW-DF2": -0.22, "r²SCAN+rVV10": -0.22, "optB88-vdW": -0.22, "RPBE": -0.21}}, {"step": "2/3 NiSi2(s) → 1/3 Ni2Si(s) + Si*", "times": "3/2", "reaction_energy_eV": {"rev-vdW-DF2": -0.15, "r²SCAN+rVV10": -0.14, "optB88-vdW": -0.12, "RPBE": -0.15}}]}, "by_thermodynamics": {"about": "Each reactant's most favourable overall reaction by itself or with the film, whatever its rate, among the calculated solids and this network's gases, by rev-vdW-DF2's free energy at 300 °C.", "Ni(iPr-amd)2": {"reaction": "39 NiSi(s) + Ni(iPr-amd)2(g) → 20 Ni2Si(s) + Si3N4(s) + 16 SiC(s) + 17 H2(g)", "electronic energy, and free energy at 200, 300 and 400 °C with each gas at 1 bar, in eV": {"rev-vdW-DF2": [-6.09, -18.01, -19.75, -21.46], "r²SCAN+rVV10": [-8.23, -20.15, -21.89, -23.6], "optB88-vdW": [-7.75, -19.67, -21.41, -23.12], "RPBE": [-1.2, -13.12, -14.86, -16.57]}, "agreement": "The functionals agree on the sign at 300 °C, where they differ by up to 7.03 eV, or 36% of its mean size."}, "SiH3Cl": {"reaction": "3/4 NiSi(s) + SiH3Cl(g) → 3/4 NiSi2(s) + 1/4 SiCl4(g) + 3/2 H2(g)", "electronic energy, and free energy at 200, 300 and 400 °C with each gas at 1 bar, in eV": {"rev-vdW-DF2": [-0.2, -0.54, -0.6, -0.66], "r²SCAN+rVV10": [-0.25, -0.59, -0.65, -0.71], "optB88-vdW": [-0.09, -0.43, -0.49, -0.55], "RPBE": [-0.02, -0.36, -0.42, -0.48]}, "agreement": "The functionals agree on the sign at 300 °C, where they differ by up to 0.23 eV, or 43% of its mean size."}}, "decomposition_in_the_gas": {"method": "Single points in Gaussian bases in our DFT code, on PBE0-D3(BJ) structures, for the single steps that a search with the learned potential OrbMol-v2 found likeliest. Saddles have transition-state theory's rates, and bonds that break without one a ceiling, from rejoining at every collision. The rates are for 10 Pa of the vapour in 100 Pa of N2, and are forward ones alone, so less is lost where the products rejoin. Surfaces, chains and routes of several steps aren't counted, and can be far faster. Against 5 measured rates of silanes' and aluminium alkyls' eliminations at high pressure, the rates were off by a mean factor of 18.1 in ωB97M-V, 19.8 in PBE0-D3(BJ) and 86.0 in r²SCAN-D4. As free-energy barriers, in ωB97M-V, 8 differences between them of over 0.2 eV (0.68 on average) were 29% off, and 100% had the right sign. So ωB97M-V missed our pass mark (tenfold, with differences under 50% off and 85% right in sign). No transition metal's rate was checked, nor the slowing at low pressure. These rates aren't in the simulation.", "Ni(iPr-amd)2": {"no_result": "It isn't given here."}, "SiH3Cl": {"fastest_at_400_°C": "SiH3Cl → SiHCl + H2", "log10 of the calculated channels' forward rate per second at 200, 300 and 400 °C": {"ωB97M-V": [-16.1, -11.2, -7.7], "PBE0-D3(BJ)": [-14.9, -10.2, -6.9], "r²SCAN-D4": [-14.4, -9.8, -6.6], "ωB97M(2)": [-17.2, -12.1, -8.5], "CCSD(T)": [-16.5, -11.5, -8.0]}}}}, "simulated_growth": {"about": "Simulated every 25 °C. Growth is the metal's atoms a nm² in the last cycle, and counts from 0.15. It's unlimited, as in chemical vapour deposition, if it's over 30 or if a dose of the precursor by itself still deposits over a quarter as much after 200 to 1,900 s of it, on the shared steps, which lack any traps or routes that this cycle's add. That deposit may then still be changing, by tenfold or more. What one reactant deposits otherwise is named at about that share, and etching is a net loss of the metal. Such rates assume an endless supply of gas. Self-limited growth needn't be saturated, since the cycle may clear the residues that stop a reactant by itself. A window is where growth is self-limited, the metal's share of the deposit is within 9 at.% of the film's, the precursor doesn't go on depositing with its residues, and no foreign solid is named. One is named only if it's favoured at the end of every dose (in unlimited growth, of the precursor's), among the elements and the incomplete set of compounds, nearly all binary, that were calculated. The face also has to hold over one atom a nm² of each of its foreign elements, even if only in whole ligands, so a solid may be favoured within a window too. Of several, the one that gains most for each of its atoms is named, though another may be more stable. Wherever growth passed those tests as self-limited, up to five cycles were also run with the precursor's dose 100 times as long, and likewise with that of any co-reactant with Al or Zn. The precursor's part of a deposit is its metal, and that co-reactant's is all the rest. Unless that part was then under 4.5 atoms a nm², or under 7.5 times the usual growth, whole runs followed with the dose 10 and 100 times as long, and one that swings gives its mean. A rise from one length to the next is steep if each usual dose's length adds over 0.15 atoms a nm², and over a quarter of the usual growth. Growth doesn't count as self-limited where that part passes 45 atoms a nm² (80 for the precursor on a metal, with a co-reactant of Si or B, or with one of Al or Zn where the precursor alone deposits under 0.15) with or after a steep rise, even if it then levels off. Where the hundredfold dose gave under 45, but over 13.5 and over 22.5 times the usual growth, a dose 1,000 times as long was run too, which counts only if its own rise is steep. All those runs start from the clean face, which a longer dose can poison sooner, so a rise can be missed. The amounts are given up to 400 °C, and not for the further runs. All four functionals put every checked deposition from a halide, a carbonyl or RuO4 too far uphill, by about half of its enthalpy's mean size, so a lack of growth, or etching, may be false even where they agree.", "doubt": "Any metal from the precursor by itself grows at this compound face's rates, though it would soon cover the face, so such growth may be false. As the precursor lands, a ligand already lets go of much of its hold on the metal, so its binding includes that, and its first barriers aren't those of the whole molecule. Whether a search finds such a form is partly chance, and can make similar precursors' binding differ by over 2 eV. The precursor's carbon has no sink in the model's main runs, so any that stays shuts the face, and limits the growth by assumption. A lack of deposition by the precursor alone, or a window's upper end, is therefore no sign that it's stable. In the other limit, if its carbon can also become graphite with no barrier, which may be too easy, the precursor alone still stops up to 650 °C in rev-vdW-DF2. Other residues, or fragments that don't reach bare C, can still shut the face, so that is no sign of stability either. Near or below the simulated amounts of N*, DFT's layers rebuild the face or react, so their saturation is unsure, and a real face may go on reacting.", "rev-vdW-DF2": {"outcomes": {"50 to 100 °C": "no growth of NiSi, with solid Si3N4 favoured", "125 to 175 °C": "no growth of NiSi, with solid C favoured", "200 to 600 °C": "no growth of NiSi, with solid Si3N4 favoured", "625 to 650 °C": "unlimited growth, off the film's composition, with solid Si3N4 favoured"}, "°C": [100, 150, 200, 250, 300, 350, 400], "Ni in a cycle": [0, 0, 0, 0.0068, 0, 0, 0], "Si in a cycle": [0, 0, 0, 0.013, 0, 0, 0], "Ni from the precursor alone, with no sink for its carbon": [0, 0, 0, 0, 0, 0, 0], "Ni from the precursor alone, if its residues can form solids, and its carbon graphite, with no barrier": [0, 0, 0, 0, 0, 0, 0], "still_changing_in_the_last_cycle": "275 °C", "C left in broken ligands by its first dose": [27, 27, 27, 27, 23, 23, 21], "at_400_°C_where_the_cycles_give_no_growth": {"left_on_each_nm2": {"Si*": 16, "N*": 7.0}, "most_limiting_step": "None was found within a few cycles, but making 2 N* → N2* ten times faster both ways helps later. Over the last 20 of 200 more cycles the mean growth is 8.2e-05 with that haste, and 2e-05 without. No other step was followed so long."}}, "r²SCAN+rVV10": {"outcomes": {"50 to 150 °C": "no growth of NiSi, with solid Si3N4 favoured", "175 to 200 °C": "no growth of NiSi, with solid SiC favoured", "225 to 625 °C": "no growth of NiSi, with solid Si3N4 favoured", "650 °C": "unlimited growth, off the film's composition, with solid Si3N4 favoured"}, "°C": [100, 150, 200, 250, 300, 350, 400], "Ni in a cycle": [0, 0, 0, 0, 0, 0.006, 0], "Si in a cycle": [0, 0, 0, 0, 0, 0.012, 0.0083], "Ni from the precursor alone, with no sink for its carbon": [0.02, 0, 0, 0, 0, 0, 0], "Ni from the precursor alone, if its residues can form solids, and its carbon graphite, with no barrier": [0.02, 0, 0, 0, 0, 0, 0], "still_changing_in_the_last_cycle": "75 and 375 to 425 °C", "C left in broken ligands by its first dose": [16, 27, 27, 27, 27, 24, 24], "at_400_°C_where_the_cycles_give_no_growth": {"left_on_each_nm2": {"Si*": 16, "CH2CCH*": 0.12}, "most_limiting_step": "The face is still slowly filling with N, of which the doses remove less than they bring."}}, "optB88-vdW": {"outcomes": {"50 to 100 °C": "no growth of NiSi, with solid Si3N4 favoured", "125 to 175 °C": "no growth of NiSi, with solid C favoured", "200 to 650 °C": "no growth of NiSi, with solid Si3N4 favoured"}, "°C": [100, 150, 200, 250, 300, 350, 400], "Ni in a cycle": [0, 0, 0, 0.0053, 0, 0, 0], "Si in a cycle": [0, 0, 0, 0.011, 0, 0, 0], "Ni from the precursor alone, with no sink for its carbon": [0, 0, 0, 0.0053, 0, 0, 0], "Ni from the precursor alone, if its residues can form solids, and its carbon graphite, with no barrier": [0, 0, 0, 0, 0, 0, 0], "still_changing_in_the_last_cycle": "250 °C", "C left in broken ligands by its first dose": [27, 27, 27, 27, 22, 16, 15], "at_400_°C_where_the_cycles_give_no_growth": {"left_on_each_nm2": {"Si*": 16, "N*": 7.0}, "most_limiting_step": "None was found within a few cycles, but making 2 N* → N2* ten times faster both ways helps later. Over the last 20 of 200 more cycles the mean growth is 2.4e-05 with that haste, and 6.4e-06 without. No other step was followed so long."}}, "RPBE": {"outcomes": {"50 °C": "no growth of NiSi", "75 to 125 °C": "no growth of NiSi, with solid Si3N4 favoured", "150 °C": "no growth of NiSi, with solid SiC favoured", "175 °C": "no growth of NiSi, with solid Si3N4 favoured", "250 to 475 °C": "no growth of NiSi, with solid Si3N4 favoured", "500 to 650 °C": "no growth of NiSi"}, "°C": [100, 150, 200, 250, 300, 350, 400], "Ni in a cycle": [0, 0.0058, 0.057, 0, 0, 0.0061], "Si in a cycle": [0, 0.012, 0.11, 0.0057, 0.0084, 0.012], "Ni from the precursor alone, with no sink for its carbon": [0, 0.026, 0, 0, 0], "Ni from the precursor alone, if its residues can form solids, and its carbon graphite, with no barrier": [0, 0, 0.022, 0, 0, 0], "atoms a nm² in a cycle with longer doses of Ni(iPr-amd)2": {"225 °C": {"times as long": [1, 10, 100], "Ni": [0.26, 0.84, 5.1], "Si": [0.5, 1.6, 5.9]}}, "still_changing_in_the_last_cycle": "150 to 175 and 225 to 300 °C", "earlier_cycles_that_did_grow_where_the_last_doesn't,_if_ten_or_more": {"200 °C": 57, "250 °C": 45, "275 °C": 22}, "C left in broken ligands by its first dose": [3.5, 0.53, 0.39, 0.26]}, "rev-vdW-DF2, if every adsorbate crowds every other": {"50 °C": "no growth of NiSi", "75 to 125 °C": "no growth of NiSi, with solid Si3N4 favoured", "150 to 650 °C": "no growth of NiSi"}, "rev-vdW-DF2, if a metal atom can join or leave the film with one halogen, as at a kink": {"50 to 100 °C": "no growth of NiSi, with solid Si3N4 favoured", "125 to 175 °C": "no growth of NiSi, with solid C favoured", "200 to 600 °C": "no growth of NiSi, with solid Si3N4 favoured", "625 to 650 °C": "unlimited growth, off the film's composition, with solid Si3N4 favoured"}}, "one_simulated_cycle": {"about": "Cycle 100 of rev-vdW-DF2's simulation at 400 °C, on each nm². Only the largest amounts are given.", "doses": [{"dose": "Ni(iPr-amd)2", "gases_given_off_less_taken_up": {}, "left_after_its_purge": {"Si*": 16, "N*": 7.0}, "change_in_solids": {}}, {"dose": "SiH3Cl", "gases_given_off_less_taken_up": {}, "left_after_its_purge": {"Si*": 16, "N*": 7.0}, "change_in_solids": {}}]}, "simulated_window_up_to_400_°C": {"rev-vdW-DF2": "none", "r²SCAN+rVV10": "none", "optB88-vdW": "none", "RPBE": "none", "agreement": "No functional has one.", "rev-vdW-DF2, if every adsorbate crowds every other": "none", "rev-vdW-DF2, if a metal atom can join or leave the film with one halogen, as at a kink": "none", "self-limited growth, without the window's other conditions": {"rev-vdW-DF2": "none", "r²SCAN+rVV10": "none", "optB88-vdW": "none", "RPBE": "225 °C"}}}